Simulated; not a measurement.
{"formula": "ZrTaC", "space_group": "C2/m", "property": "Bader charges", "method": {"name": "r²SCAN, with Bader's analysis of the density", "program": "our DFT code", "known_error": "In our tests on over 100 crystals, our DFT code's and VASP's mean charges of an element differed by 0.01 e in the median, and by about 0.3 e at most, in perchlorates, where our DFT code's match a calculation with all the electrons."}, "notes": ["A Bader charge is not an oxidation state: in a salt it's usually smaller, and in an alloy it also counts how the atoms share the space.", "Our own script averages the atoms' charges, and gives any maximum of the density on a bond between two like atoms of a non-metal or metalloid to those atoms.", "Electrons between the atoms, as in an electride, count as an atom's unless the density has a maximum there.", "The values leave out spin–orbit coupling."], "structure": {"cell": {"a": 11.836, "b": 3.202, "c": 5.602, "beta": 119.68}, "sites": [["Zr", "4i", 0.121, 0, 0.288], ["Ta", "4i", 0.3681, 0, 0.2097], ["C", "4i", 0.2473, 0, 0.7614]], "relaxed_in": "r²SCAN", "starting_structure": "a calculated one from the Alexandria database"}, "values": {"mean_charges_e": {"Zr": 1.46, "Ta": 0.58, "C": -2.04}, "mean_basin_volumes_Å3": {"Zr": 14.4, "Ta": 19.1, "C": 12.6}}, "ground_state": {"method": "r²SCAN", "program": "our DFT code", "energy_above_hull_meV_per_atom": 69, "magnetic_order": "none"}, "notes_on_the_results": {"notes": ["The remaining notes are on the crystal's structure and ground state.", "Spin–orbit coupling takes the ground state's density of states at the Fermi level from 0.58 to 0.46 per eV per atom."]}, "run_times": {"this_property": ["Our DFT code, r²SCAN single point with Bader charges (6 atoms, 1,024 k-points): 27 s on 4 vCPUs (AMD EPYC)."]}}